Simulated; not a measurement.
{"formula": "Cu4NiSi2S7", "space_group": "P1", "property": "surface energy and band edges", "of": {"face": "(1 0 2)", "terminations": ["1.5 Cu (out of Cu4NiSi2), with 7 S at 2.18 Å beneath it as cut", "Cu2.5NiSi2 (out of Cu4NiSi2), with 7 S at 0.70 Å beneath it as cut"]}, "method": {"name": "r²SCAN on a slab", "program": "dft", "known_error": "Magnets with a gap are untested, and on ten faces of other crystals ionisation energies were on average 0.8 eV too low in r²SCAN and 0.4 eV off in HSE06, and up to 1.7 and 1.1 too low."}, "notes": ["Those differ slightly, which adds to the error of any difference between the runs, and can by itself fail a check.", "The slab was started in the crystal's magnetic order, and no other was tried at the face.", "The band edges given are the crystal's own.", "Broken Si–S bonds may be left dangling, and a face that rebonds can have a far lower energy and other band edges.", "The surface stress is rough: in our test on one face of a metal, it went from 0.8 to 1.9 N/m with the mesh and the thickness.", "The moments are sizes, for each element's outermost atoms, however deep those lie. Each is within a sphere whose radius is about 0.4 of its atom's shortest bond, so a change in that bond at the face changes the value by that alone.", "The cut shares one plane's atoms unevenly between the two sides, and a face that ends in a whole plane can have very different values.", "The cut breaks 8.5 Cu–S (2.26 to 2.34 Å), 2.4 Si–S (2.14 to 2.23 Å) and 1.2 Ni–S (2.30 Å) bonds per nm², for the two new faces together.", "The slab's two sides differ, so its energy and stress are their means, and any pair of numbers is in the order of the terminations.", "The slab's atoms weren't shaken in DFT, so any distortion that orders the orbitals at the face may have been missed. In our tests with a U on six faces whose ions have a choice of orbitals, shaking lowered two surface energies, by 12 and 23%.", "The slab is bare and stoichiometric. A learned potential (PET-OMat) chose its cut and starting positions, from which r²SCAN relaxed it, with its middle held. A reconstruction may have been missed.", "The remaining notes are on the crystal's structure and ground state.", "r²SCAN can choose the wrong magnetic order, or give one to a crystal that really has none."], "caution": "Some of these results are doubtful; see the notes after them.", "values": {"mean_surface_energy_J_per_m2": 0.6, "ionisation_energy_eV": [5.39, 4.83], "electron_affinity_eV": [5.19, 4.62], "work_function_eV": [5.42, 4.86], "mean_tensile_surface_stress_averaged_over_directions_N_per_m": 0.7, "outer_atoms_move_out_from_slab_middle_A": [{"Cu": -1.45}, {"Si": {"least": -1.07, "greatest": -0.88}, "Cu": -0.74, "Ni": {"least": -0.87, "greatest": -0.69}}], "moment_within_spheres_of_topmost_atoms_μB": [{"Ni": 1.21}, {"Ni": 0.89}], "their_moment_within_spheres_in_the_crystal_μB": [{"Ni": 1.25}, {"Ni": 1.25}]}, "structure": {"cell": {"a": 5.259, "b": 6.297, "c": 8.149, "alpha": 97.34, "beta": 91.12, "gamma": 114.22}, "sites": [["Cu", "1a", 0, 0, 0], ["Cu", "1a", 0.13, 0.2935, 0.4271], ["Cu", "1a", 0.4179, 0.8525, 0.2955], ["Cu", "1a", 0.5774, 0.1567, 0.7214], ["Ni", "1a", 0.3073, 0.6054, 0.8704], ["Si", "1a", 0.7184, 0.4239, 0.1436], ["Si", "1a", 0.8825, 0.7225, 0.5755], ["S", "1a", 0.0859, 0.7016, 0.0808], ["S", "1a", 0.2361, 0.0014, 0.507], ["S", "1a", 0.4003, 0.3008, 0.9424], ["S", "1a", 0.5589, 0.5693, 0.3618], ["S", "1a", 0.6937, 0.8561, 0.7685], ["S", "1a", 0.8019, 0.1437, 0.2093], ["S", "1a", 0.9748, 0.4462, 0.6494]], "relaxed_in": "r²SCAN", "starting_structure": "a measured one from the Crystallography Open Database", "slab": {"atoms": 168, "thickness_A": 17.8, "surface_cell": {"a": 12.59, "b": 13.37, "gamma": 76.9}}}, "ground_state": {"method": "r²SCAN", "program": "dft", "energy_above_hull_meV_per_atom": 4, "magnetic_order": "antiferromagnetic"}, "notes_on_the_results": {"notes": ["Relaxing forms new Cu–S bonds of 2.16 Å in place of severed ones.", "It moves Cu atoms by up to 2.7 Å, so the values are of a face that has rearranged, and may no longer end as it was cut.", "The slab has no gap. That may be because its faces have states of their own or charge passes between them, but also because its d or f electrons have filled other orbitals than in the crystal, so all its values are doubtful.", "A calculation of the band edges in HSE06 failed.", "The remaining notes are on the crystal's structure and ground state.", "The crystal's relaxation began in space group C2 with 14 atoms in the primitive cell, and didn't keep that symmetry.", "The pattern of the opposed spins is in doubt, since the order that was lowest in rougher runs seems to lack a change of structure by which the ground state gained.", "Calculated moments can open a gap as narrow as this crystal's in one that is really a metal, as r²SCAN's do in TaSe₂, though a real gap may also be wider."]}, "run_times": {"this_property": ["The learned potential PET-OMat, first guess at the structure, which DFT may not use (28 atoms): 12 s on 4 vCPUs (AMD EPYC).", "The learned potential PET-OMat, screening and relaxations of candidate slabs, 7 runs: from 8 s (at most 96 atoms) to 4.1 min (at most 194 atoms, 8 faces) on 16 vCPUs, summing to 13 min.", "r²SCAN single point, 17 runs (spin-polarised): from 58 s (28 atoms, 75 k-points) to 12 min (168 atoms, 6 k-points, cell with vacuum) on 16 vCPUs (AMD EPYC), summing to 87 min.", "r²SCAN single point, 15 runs (spin-polarised): from 8.7 min (84 atoms, 54 k-points, cell with vacuum) to 54 min (168 atoms, 25 k-points, cell with vacuum) on 32 vCPUs, summing to 5.7 h.", "r²SCAN relaxation in a fixed cell, 9 runs (spin-polarised, cell with vacuum): from 3.3 min (56 atoms, 12 k-points, 7 steps) to 17 min (84 atoms, 24 k-points, 8 steps) on 16 vCPUs, summing to 85 min.", "r²SCAN relaxation in a fixed cell, 6 runs (spin-polarised, cell with vacuum): from 6.5 min (112 atoms, 12 k-points, 5 steps) to 16 min (168 atoms, 9 k-points, 8 steps) on 32 vCPUs (AMD EPYC), summing to 66 min.", "HSE06 single point with band energies (28 atoms, 24 k-points, bands at 2 k-points, spin-polarised): 2.1 min on 32 vCPUs (AMD EPYC).", "r²SCAN single point with band energies, 2 runs (28 atoms, bands at 1 k-point, spin-polarised): 27 s (24 k-points) and 48 s (45 k-points) on 16 vCPUs (AMD EPYC).", "r²SCAN single point with band energies (168 atoms, 24 k-points, bands at 14 k-points, spin-polarised, cell with vacuum): 39 min on 32 vCPUs (Intel Xeon).", "HSE06 single point, 2 runs (56 atoms, 12 k-points, spin-polarised, cell with vacuum): 4.0 to 6.8 h each on 32 vCPUs.", "r²SCAN single point, 3 runs (spin-polarised, cell with vacuum): from 49 min (84 atoms, 54 k-points) to 5.0 h (168 atoms, 24 k-points) on 32 vCPUs, summing to 6.8 h.", "HSE06 single point, with its SCF unconverged, 3 runs (112 atoms, spin-polarised, cell with vacuum): from 65 min (4 k-points) to 2.0 h (6 k-points) on 32 vCPUs (Intel Xeon), summing to 4.8 h.", "HSE06 single point, out of memory, 3 runs (112 atoms, spin-polarised, cell with vacuum): from 24 s (4 k-points) to 82 s (6 k-points) on 16 vCPUs (AMD EPYC), summing to 2.3 min.", "Together these used 1005 vCPU-hours.", "These runs were for 7 cuts of its faces together."]}}